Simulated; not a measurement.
{"formula": "NaSi3BO8", "space_group": "P-1", "property": "the elastic constants, and the bulk, shear and Young's moduli, in a hybrid", "method": {"name": "small strains in a hybrid, starting from the crystal as relaxed in r²SCAN0", "program": "dft", "run_in": "r²SCAN0", "as_run": ["The DFT code strained the relaxed crystal in r²SCAN0. Its stresses are corrected for a coarse k-mesh by runs of r²SCAN."], "by_quantity": ["bulk modulus: r²SCAN0, Hill's mean"], "in_general": "The crystal is strained slightly along each independent direction, in the hybrid that relaxed it and its own magnetic order. Each cell's atoms are relaxed on a coarse k-mesh, and r²SCAN's change of stress on a fine one corrects for that, except in a magnetic or correlated insulator, or where a strain nearly closes r²SCAN's gap. The moduli are Hill's means at 0 K. The DFT code relaxes the crystal and each strained cell's atoms, and gives the stresses. Our own scripts combine them and fit the constants."}, "notes": ["The DFT code strained the relaxed crystal in r²SCAN0. Its stresses are corrected for a coarse k-mesh by runs of r²SCAN."], "values": {"bulk_modulus_in_GPa": 79, "shear_modulus_in_GPa": 53, "Young's_modulus_in_GPa": 129}, "structure": {"cell": {"a": 6.784, "b": 7.165, "c": 7.405, "alpha": 115.38, "beta": 100.62, "gamma": 107.09}, "sites": [["Na", "2i", 0.1325, 0.2619, 0.2482], ["Si", "2i", 0.2097, 0.8161, 0.1963], ["Si", "2i", 0.3189, 0.803, 0.6011], ["Si", "2i", 0.3541, 0.5471, 0.8192], ["B", "2i", 0.2214, 0.1732, 0.8526], ["O", "2i", 0.0035, 0.1435, 0.8722], ["O", "2i", 0.2037, 0.7101, 0.35], ["O", "2i", 0.2121, 0.9433, 0.7493], ["O", "2i", 0.2358, 0.6509, 0.9826], ["O", "2i", 0.2725, 0.2808, 0.7313], ["O", "2i", 0.275, 0.5721, 0.611], ["O", "2i", 0.3828, 0.3104, 0.0733], ["O", "2i", 0.4186, 0.061, 0.3249]], "relaxed_in": "r²SCAN0", "starting_structure": "a measured one from the Crystallography Open Database"}, "notes_on_the_results": {"notes": ["Elastic constants in GPa (atoms relaxed under strains of about 1%, x along a and y in the plane of a and b): C₁₁ = 240, C₁₂ = 13.4, C₁₃ = 52.4, C₂₂ = 180, C₂₃ = 45.9, C₃₃ = 122, C₄₄ = 62.6, C₅₅ = 42.1, C₆₆ = 41.3, C₁₄ = 0.0, C₁₅ = 15.4, C₁₆ = 8.1, C₂₄ = −35.3, C₂₅ = 6.4, C₂₆ = −13.6, C₃₄ = −22.5, C₃₅ = 6.9, C₃₆ = 6.2, C₄₅ = 0.0, C₄₆ = 8.0, C₅₆ = −4.7.", "A polycrystal, by Hill's mean: bulk modulus 78.5 GPa, shear modulus 52.7 GPa, Young's modulus 129 GPa, Poisson's ratio 0.23.", "Held at r²SCAN0's lattice and not its own, and with its atoms relaxed, r²SCAN gives a bulk modulus of 80.8 GPa and a shear modulus of 51.1 GPa."]}, "run_times": {"this_calculation": ["r²SCAN relaxation in a fixed cell for the elastic constants, 13 runs (26 atoms, 64 k-points): from 14 s to 43 s (both of those: 6 steps) on 16 vCPUs, summing to 5.6 min.", "r²SCAN0 relaxation in a fixed cell for the elastic constants, 12 runs (26 atoms, 18 k-points, 4 steps): 18 s to 1.8 min each on 16 vCPUs, summing to 7.4 min.", "r²SCAN single point for the elastic constants, 12 runs (26 atoms, 18 k-points): 5 to 6 s each on 4 vCPUs (AMD EPYC), summing to 68 s.", "r²SCAN single point for the elastic constants, 12 runs (26 atoms, 64 k-points): 6 to 11 s each on 16 vCPUs, summing to 87 s.", "Together these used 3.9 vCPU-hours."]}}